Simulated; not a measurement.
{"formula": "AgCoO2", "space_group": "P6_3/mmc", "property": "relaxed structure and formation energy", "method": {"name": "r²SCAN", "program": "dft", "known_error": "On oxides and halides in our tests, it missed measured formation enthalpies by 0.07 eV per atom and volumes by 1% on average. Its competing phases and elements may have used any of our builds. Put on one zero, their energies agreed within 0.13 meV per atom in nine of ten, but about one magnetic run in fifty ended in another state."}, "notes": ["A learned potential took the relaxation's first steps, and DFT finished it. No distortion of lower symmetry was looked for, except any that an order of spins or orbitals brings, so the crystal may be unstable against one.", "The hull is built from a list of measured and predicted phases of these elements, in the same method. Most of those were relaxed by a learned potential and then loosely by DFT, which in a few left the potential's cell as it was.", "In our tests the cohesive energies of 22 transition metals missed by 0.4 eV per atom on average, and a compound carries its elements' errors in proportion.", "The formation energy is relative to fcc Ag, ferromagnetic fcc Co (lower in r²SCAN than its usual form) and O₂ molecules.", "The relaxed crystal is itself among the listed phases, one from the Materials Project.", "r²SCAN puts Cu's and Ag's filled d levels too high, so such a compound's gap is typically 0.8 to 1.5 eV too narrow, and can close."], "caution": "Some of these results are doubtful; see the notes after them.", "values": {"formation_energy_eV_per_atom": -0.997, "energy_above_hull_meV_per_atom": 0, "cohesive_energy_eV_per_atom": 4.32, "band_gap_eV": 1.1, "gap_is_direct": false, "least_direct_gap_eV": 1.31, "density_g_per_cm3": 7.59, "volume_Å3_per_atom": 10.87, "magnetic_order": "none", "dimensions_of_bonding": 3, "is_polar": false, "nearest_neighbours_Å": {"Co–O": 1.91, "Ag–O": 2.12}, "neighbours": {"Ag": "2 O at 2.12 Å (180° apart) and 6 Ag at 2.86 Å", "Co": "6 O at 1.91 Å [CoO₆ octahedron, angles 83 to 97°]", "O": "3 Co at 1.91 Å and 1 Ag at 2.12 Å"}, "shortest_distances_of_other_pairs_Å": {"Co–Co": 2.86, "Ag–Co": 3.49}, "lowest_mixture_of_other_formulas": [{"formula": "Co2O3", "space_group": "R-3c", "share_of_atoms": 0.417, "formation_energy_eV_per_atom": -1.325, "structure_is_by_analogy": true}, {"formula": "Ag2CoO2", "space_group": "R-3m", "share_of_atoms": 0.417, "formation_energy_eV_per_atom": -0.737, "structure_is_by_analogy": true}, {"formula": "AgO", "space_group": "P2_1/c", "share_of_atoms": 0.167, "formation_energy_eV_per_atom": -0.156, "structure_is_from": "the Materials Project"}], "energy_above_that_mixture_meV_per_atom": -112}, "structure": {"cell": {"a": 2.859, "c": 12.282}, "sites": [["Ag", "2c", "1/3", "2/3", 0.25], ["Co", "2a", 0, 0, 0], ["O", "4f", "1/3", "2/3", 0.0778]], "relaxed_in": "r²SCAN", "before_relaxation": {"source": "a calculated one from the Materials Project", "space_group": "P6_3/mmc", "cell": {"a": 2.862, "c": 12.286}, "sites": [["Ag", "2c", "1/3", "2/3", 0.25], ["Co", "2a", 0, 0, 0], ["O", "4f", "1/3", "2/3", 0.078]]}}, "notes_on_the_results": {"notes": ["Through its 6 O, Co shares edges with 6 Co. That count leaves out Ag.", "Another structure of this formula, one from the Materials Project in space group R-3m, is level with the crystal, and has nearly the same volume.", "No lower state came from starting with parallel or opposed spins.", "The band gap is indirect, from a point near k = (0.29, 0.29, 0) to a point near k = (0.31, 0, 0). The least direct gap lies at a point near k = (0.29, 0, 0). Here k is in the reciprocal axes of the conventional cell."]}, "run_times": {"relaxation_and_ground_state": ["r²SCAN single point, 10 runs: from 3 s (8 atoms, 96 k-points, light settings) to 90 s (16 atoms, 150 k-points, spin-polarised, light settings) on 4 vCPUs, summing to 2.8 min.", "r²SCAN relaxation (8 atoms, 128 k-points, 6 steps): 7 s on 4 vCPUs (Intel Xeon 6975P-C).", "r²SCAN single point with band energies, 2 runs (8 atoms, 128 k-points): 4 s (bands at 28 k-points) and 14 s (bands at 80 k-points) on 4 vCPUs.", "Together these used 13 vCPU-minutes."]}}